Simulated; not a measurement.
{"material": "amorphous Ba₀.₆Si₀.₄O₁.₂N₀.₁₃ on GaSb", "family": "amorphous insulators on silicon, germanium and other cubic channels", "design": {"channel": "GaSb", "host": "Ba", "guest": "Si", "share": 0.4, "nitrogen": 0.1}, "what": "one periodic stack of amorphous Ba₀.₆Si₀.₄O₁.₂N₀.₁₃ and GaSb(001), with two interfaces", "formula": "Ba39Ga48N10O88Sb40Si26", "method": "A stack is periodic, with two abrupt interfaces on GaSb(001), and has no native oxide, interlayer, hydrogen or fixed charge. Both of the channel's faces end in Ga. The insulator has just enough extra anions to take the electrons of the faces' cut bonds. The insulator was melted and quenched between the faces by the learned potential PET-MAD, with every mass set to 25 u, under restraints that keep the channel whole, its back bonds free of anions, the anions apart and the film unpolarised. Then r²SCAN relaxed it for up to about eight steps at one k-point, with the channel's inner planes held, and lined up the two sides by the potentials at their atoms. The insulator's edges are medians over 6 cells of the glass alone, which PET-MAD quenched and r²SCAN relaxed. They are from PBE0 with 1/ε∞ of exact exchange, in one snapshot of PET-MAD's zero-point and 300 K vibrations. The channel's edges are HSE06's at r²SCAN's lattice, with the valence edge raised as spin–orbit coupling raises r²SCAN's. The code is our DFT code, but for the channel's lattice and spin–orbit shift and the glass's ε∞, which are VASP's.", "check_against_measurements": {"summary": "This method failed its check, against internal photoemission from one group on 12 channels and photoemission from seven groups on silicon. Between channels, a change in the insulator's conduction edge over the channel's valence edge was 0.68 eV off (root mean square), where 0.5 was allowed and predicting no change gives 0.70. A change of insulator was 0.69 eV off for electrons, against 0.64, and 0.87 for holes, against 0.92. Without silica, both were about twice as far off as predicting no change. Against internal photoemission, the conduction edges of insulators other than silica lay 0.5 eV too low on silicon, on average, and 0.5 eV too high on germanium. Barriers for holes were 0.7 eV too high on average, and Al₂O₃'s and HfO₂'s on silicon 0.9 to 2.3 eV too high. Nine of the alloy channels weren't compared, SiGe among them. The channel's gap, which the barrier for electrons subtracts, is unchecked, as are the density, the permittivity and the bonds.", "properties": {}}, "caveats": ["The potential feels no long-range field, and it sets where the ions near the interface end up, and so the interface's dipole. Melting eight pairs again in r²SCAN moved their mean barriers by up to 0.7 eV, and the standard errors leave that out.", "A stack has a gap if r²SCAN gives it over 0.3 eV at its one k-point. The others are averaged in, and the mean is unsound if they are the majority.", "By our own rule, a cell is partly crystallised if its cations' strongest Bragg peak is over half a perfect crystal's. Glassy ones have 0.15 to 0.4 of it, and some lie between.", "The hybrid's gaps of these glasses can miss those of real films by about 2 eV either way. Silica's is 9.9 eV against a measured 8.9 (Afanas'ev and Stesmans, 2000)."], "this_stack": {"electron_barrier_ev": 2.585, "hole_barrier_ev": 2.076, "r2scan_gap_at_one_k_point_ev": 0.027}, "mean_of_all_stacks": {"electron_barrier_ev": 2.259, "hole_barrier_ev": 2.406, "percent_with_a_gap": 60.0}, "partly_crystallised": false, "strongest_bragg_peak_of_the_cations": 0.151, "mean_atom_of_the_channel_faces": {"bonds_to_insulator_anions": 1.75, "bonds_to_insulator_cations": 0.062, "bonds_along_the_face": 0.125, "share_with_under_four_bonds": 0.188}, "largest_force_left_ev_angstrom": 0.945, "quench_ps": 13.8, "structure_from_learned_potential": {"lattice_angstrom": [[12.272, 0.0, 0.0], [0.0, 12.272, 0.0], [0.0, 0.0, 38.01]], "sites_fractional": [["Ga", 0.9667, 0.9387, 0.4004], ["Ga", 0.3077, 0.3109, 0.4077], ["Ga", 0.9836, 0.5713, 0.4187], ["Ga", 0.2441, 0.7524, 0.3879], ["Ga", 0.5079, 0.0126, 0.4032], ["Ga", 0.7112, 0.1985, 0.4063], ["Ga", 0.4507, 0.4565, 0.4135], ["Ga", 0.746, 0.7642, 0.404], ["Sb", 0.1305, 0.3972, 0.3694], ["Sb", 0.3713, 0.1351, 0.3648], ["Sb", 0.1147, 0.8778, 0.3535], ["Sb", 0.3864, 0.6167, 0.3633], ["Sb", 0.6194, 0.3679, 0.3697], ["Sb", 0.8771, 0.116, 0.3652], ["Sb", 0.6189, 0.8782, 0.3615], ["Sb", 0.8643, 0.6281, 0.3645], ["Ga", 0.0089, 0.258, 0.3266], ["Ga", 0.2578, 0.0108, 0.3216], ["Ga", 0.9897, 0.7396, 0.3204], ["Ga", 0.2498, 0.5006, 0.3233], ["Ga", 0.5024, 0.2504, 0.3242], ["Ga", 0.7493, 0.999, 0.3228], ["Ga", 0.5, 0.7514, 0.3221], ["Ga", 0.7438, 0.4894, 0.3257], ["Sb", 0.125, 0.125, 0.2825], ["Sb", 0.375, 0.375, 0.2825], ["Sb", 0.125, 0.625, 0.2825], ["Sb", 0.375, 0.875, 0.2825], ["Sb", 0.625, 0.125, 0.2825], ["Sb", 0.875, 0.375, 0.2825], ["Sb", 0.625, 0.625, 0.2825], ["Sb", 0.875, 0.875, 0.2825], ["Ga", 0.0, 0.0, 0.2421], ["Ga", 0.25, 0.25, 0.2421], ["Ga", 0.0, 0.5, 0.2421], ["Ga", 0.25, 0.75, 0.2421], ["Ga", 0.5, 0.0, 0.2421], ["Ga", 0.75, 0.25, 0.2421], ["Ga", 0.5, 0.5, 0.2421], ["Ga", 0.75, 0.75, 0.2421], ["Sb", 0.125, 0.375, 0.2018], ["Sb", 0.375, 0.125, 0.2018], ["Sb", 0.125, 0.875, 0.2018], ["Sb", 0.375, 0.625, 0.2018], ["Sb", 0.625, 0.375, 0.2018], ["Sb", 0.875, 0.125, 0.2018], ["Sb", 0.625, 0.875, 0.2018], ["Sb", 0.875, 0.625, 0.2018], ["Ga", 0.0, 0.25, 0.1614], ["Ga", 0.25, 0.0, 0.1614], ["Ga", 0.0, 0.75, 0.1614], ["Ga", 0.25, 0.5, 0.1614], ["Ga", 0.5, 0.25, 0.1614], ["Ga", 0.75, 0.0, 0.1614], ["Ga", 0.5, 0.75, 0.1614], ["Ga", 0.75, 0.5, 0.1614], ["Sb", 0.125, 0.125, 0.1211], ["Sb", 0.375, 0.375, 0.1211], ["Sb", 0.125, 0.625, 0.1211], ["Sb", 0.375, 0.875, 0.1211], ["Sb", 0.625, 0.125, 0.1211], ["Sb", 0.875, 0.375, 0.1211], ["Sb", 0.625, 0.625, 0.1211], ["Sb", 0.875, 0.875, 0.1211], ["Ga", 0.9992, 0.9996, 0.0798], ["Ga", 0.2528, 0.2477, 0.0834], ["Ga", 0.995, 0.5049, 0.0823], ["Ga", 0.2551, 0.7478, 0.0788], ["Ga", 0.5105, 0.9907, 0.0827], ["Ga", 0.7486, 0.2518, 0.0804], ["Ga", 0.5048, 0.5006, 0.0779], ["Ga", 0.7525, 0.749, 0.0784], ["Sb", 0.1392, 0.39, 0.048], ["Sb", 0.3705, 0.1076, 0.0478], ["Sb", 0.1289, 0.878, 0.0367], ["Sb", 0.3905, 0.6358, 0.0359], ["Sb", 0.6298, 0.3711, 0.0353], ["Sb", 0.8838, 0.1363, 0.04], ["Sb", 0.6419, 0.8915, 0.0375], ["Sb", 0.8707, 0.6105, 0.036], ["Ga", 0.0256, 0.2698, 0.0072], ["Ga", 0.291, 0.971, 0.9992], ["Ga", 0.0417, 0.7044, 0.0083], ["Ga", 0.2288, 0.5302, 0.0041], ["Ga", 0.4885, 0.2242, 0.0066], ["Ga", 0.7203, 0.0691, 0.9993], ["Ga", 0.4994, 0.7921, 0.9977], ["Ga", 0.809, 0.4311, 0.9943], ["O", 0.1264, 0.8397, 0.5603], ["O", 0.9219, 0.1304, 0.9063], ["Si", 0.7607, 0.2278, 0.4902], ["Ba", 0.0658, 0.8302, 0.6236], ["Ba", 0.8061, 0.9297, 0.6781], ["Si", 0.7462, 0.2423, 0.7799], ["O", 0.8008, 0.6127, 0.6348], ["O", 0.7476, 0.143, 0.6781], ["O", 0.9491, 0.4706, 0.4495], ["O", 0.2232, 0.4785, 0.6012], ["Ba", 0.5072, 0.1761, 0.4884], ["Ba", 0.2672, 0.5856, 0.6606], ["O", 0.1172, 0.2242, 0.4823], ["Ba", 0.4607, 0.7392, 0.4599], ["O", 0.6047, 0.1098, 0.4236], ["O", 0.7095, 0.1152, 0.5058], ["Si", 0.2782, 0.2284, 0.7784], ["O", 0.7255, 0.1237, 0.7974], ["O", 0.8637, 0.3305, 0.6924], ["Si", 0.2514, 0.1878, 0.9575], ["Ba", 0.4454, 0.823, 0.6427], ["O", 0.6906, 0.7105, 0.5858], ["N", 0.2236, 0.8369, 0.6724], ["Ba", 0.614, 0.4947, 0.8484], ["Ba", 0.2291, 0.927, 0.8014], ["Ba", 0.786, 0.4772, 0.5793], ["O", 0.5984, 0.3862, 0.9099], ["O", 0.4451, 0.6574, 0.6841], ["Ba", 0.3921, 0.3863, 0.919], ["N", 0.8182, 0.9172, 0.8652], ["O", 0.3114, 0.2319, 0.6688], ["O", 0.8552, 0.551, 0.5277], ["Si", 0.8003, 0.1447, 0.9214], ["O", 0.0377, 0.6977, 0.4382], ["Ba", 0.6788, 0.7805, 0.8224], ["O", 0.8711, 0.5868, 0.7483], ["Si", 0.3412, 0.423, 0.8254], ["O", 0.4042, 0.7384, 0.7792], ["O", 0.4728, 0.9818, 0.5326], ["O", 0.7432, 0.7632, 0.7546], ["O", 0.0849, 0.4409, 0.7915], ["O", 0.2444, 0.2332, 0.9179], ["O", 0.2336, 0.7862, 0.4349], ["Ba", 0.8761, 0.4677, 0.8103], ["Ba", 0.293, 0.0295, 0.7032], ["N", 0.1364, 0.6363, 0.9794], ["O", 0.0055, 0.8512, 0.6967], ["O", 0.7573, 0.4734, 0.951], ["O", 0.8441, 0.8752, 0.4161], ["Si", 0.9316, 0.8404, 0.8532], ["Ba", 0.1275, 0.6441, 0.8586], ["Ba", 0.2592, 0.0283, 0.4529], ["O", 0.2941, 0.7494, 0.8391], ["O", 0.3994, 0.8885, 0.9773], ["O", 0.59, 0.1318, 0.9847], ["Si", 0.3883, 0.6839, 0.8168], ["Ba", 0.9495, 0.9283, 0.9387], ["O", 0.6671, 0.3203, 0.491], ["O", 0.0203, 0.326, 0.8483], ["Si", 0.6995, 0.9679, 0.8797], ["O", 0.3348, 0.0978, 0.5754], ["O", 0.6757, 0.7319, 0.4441], ["O", 0.2209, 0.4095, 0.844], ["N", 0.2449, 0.233, 0.7364], ["O", 0.5351, 0.048, 0.599], ["O", 0.8795, 0.2566, 0.5064], ["Ba", 0.4285, 0.7501, 0.9006], ["Si", 0.2381, 0.1106, 0.5442], ["O", 0.8736, 0.2738, 0.7854], ["Ba", 0.5321, 0.7808, 0.726], ["O", 0.4355, 0.3895, 0.8515], ["O", 0.3756, 0.2355, 0.9709], ["O", 0.002, 0.8029, 0.8883], ["N", 0.5435, 0.7679, 0.5361], ["Si", 0.7264, 0.3917, 0.9178], ["O", 0.3682, 0.4076, 0.7097], ["O", 0.7948, 0.7842, 0.9491], ["Si", 0.7446, 0.6276, 0.7528], ["O", 0.4833, 0.6463, 0.5966], ["O", 0.4912, 0.5331, 0.4503], ["Ba", 0.0392, 0.3196, 0.9168], ["Ba", 0.9594, 0.7789, 0.7622], ["O", 0.0727, 0.5391, 0.9155], ["Ba", 0.024, 0.2839, 0.7338], ["O", 0.2662, 0.054, 0.9587], ["Ba", 0.9465, 0.7341, 0.5387], ["N", 0.3215, 0.7963, 0.5191], ["Si", 0.0996, 0.5316, 0.5944], ["O", 0.1176, 0.8089, 0.4936], ["O", 0.1634, 0.2391, 0.8034], ["Ba", 0.3169, 0.5577, 0.5435], ["Si", 0.1169, 0.3525, 0.8217], ["O", 0.3014, 0.2002, 0.5179], ["O", 0.7923, 0.2063, 0.4471], ["O", 0.7896, 0.0646, 0.9556], ["O", 0.9332, 0.3569, 0.9813], ["Si", 0.1084, 0.7998, 0.4514], ["O", 0.1652, 0.8807, 0.7431], ["O", 0.7724, 0.2703, 0.9293], ["Ba", 0.0183, 0.4222, 0.5181], ["Si", 0.2713, 0.3177, 0.7002], ["O", 0.5697, 0.7551, 0.956], ["O", 0.6663, 0.7027, 0.8971], ["O", 0.4516, 0.9495, 0.4421], ["O", 0.3459, 0.3458, 0.7901], ["Si", 0.2382, 0.2795, 0.4876], ["O", 0.2595, 0.6408, 0.9144], ["O", 0.6437, 0.3364, 0.6805], ["O", 0.6606, 0.5864, 0.7227], ["Ba", 0.9869, 0.0702, 0.5223], ["Si", 0.1347, 0.8129, 0.7055], ["Ba", 0.9517, 0.532, 0.6773], ["O", 0.5944, 0.967, 0.8539], ["Si", 0.4315, 0.8439, 0.54], ["O", 0.1368, 0.2181, 0.9773], ["Ba", 0.913, 0.1159, 0.8348], ["O", 0.3461, 0.551, 0.8114], ["O", 0.714, 0.2509, 0.738], ["O", 0.6626, 0.3279, 0.7999], ["O", 0.7939, 0.4397, 0.8841], ["O", 0.2414, 0.4723, 0.9578], ["O", 0.6041, 0.5516, 0.5468], ["N", 0.2094, 0.0003, 0.5195], ["N", 0.8461, 0.8401, 0.6164], ["O", 0.0088, 0.4334, 0.596], ["O", 0.0782, 0.62, 0.6259], ["O", 0.6669, 0.7733, 0.654], ["Ba", 0.7248, 0.9343, 0.4705], ["Si", 0.5744, 0.666, 0.5659], ["Ba", 0.6946, 0.5305, 0.484], ["Ba", 0.5334, 0.1504, 0.6592], ["O", 0.1341, 0.1626, 0.5638], ["Ba", 0.5947, 0.5531, 0.6574], ["O", 0.8992, 0.7236, 0.8337], ["Si", 0.4374, 0.0152, 0.574], ["O", 0.0106, 0.9103, 0.8257], ["Ba", 0.8706, 0.6225, 0.9128], ["Ba", 0.1629, 0.2862, 0.6197], ["O", 0.1064, 0.5835, 0.5551], ["Si", 0.1743, 0.5771, 0.9399], ["Ba", 0.2339, 0.5346, 0.7474], ["Si", 0.6763, 0.7828, 0.931], ["O", 0.4947, 0.675, 0.8418], ["Si", 0.2, 0.8628, 0.5261], ["Si", 0.7491, 0.2655, 0.6946], ["O", 0.233, 0.4023, 0.5022], ["O", 0.7101, 0.0999, 0.8919], ["O", 0.6996, 0.5834, 0.7914], ["N", 0.1548, 0.3928, 0.6906], ["Si", 0.7587, 0.7363, 0.6242], ["N", 0.3143, 0.248, 0.4509], ["O", 0.4813, 0.9742, 0.6907], ["O", 0.3952, 0.8881, 0.5809], ["O", 0.3438, 0.1224, 0.7926], ["Ba", 0.5418, 0.1568, 0.8247], ["Ba", 0.5562, 0.4124, 0.741], ["O", 0.1234, 0.6816, 0.7171], ["Ba", 0.4867, 0.0452, 0.9367], ["O", 0.8499, 0.9106, 0.5205], ["Ba", 0.9834, 0.2771, 0.4368], ["Ba", 0.7063, 0.9283, 0.5664], ["O", 0.6486, 0.9098, 0.9166], ["O", 0.062, 0.9208, 0.4389]]}, "structure_after_r2scan": {"lattice_angstrom": [[12.272, 0.0, 0.0], [0.0, 12.272, 0.0], [0.0, 0.0, 38.01]], "sites_fractional": [["Ga", 0.9645, 0.949, 0.4038], ["Ga", 0.2981, 0.3031, 0.404], ["Ga", 0.9757, 0.5892, 0.4203], ["Ga", 0.2421, 0.7607, 0.3913], ["Ga", 0.5105, 0.0096, 0.404], ["Ga", 0.7062, 0.2012, 0.4064], ["Ga", 0.4594, 0.4587, 0.4085], ["Ga", 0.7481, 0.7762, 0.4046], ["Sb", 0.1293, 0.4005, 0.3686], ["Sb", 0.3715, 0.13, 0.3652], ["Sb", 0.1103, 0.8815, 0.3561], ["Sb", 0.3803, 0.6225, 0.3644], ["Sb", 0.6172, 0.3644, 0.3673], ["Sb", 0.8739, 0.1205, 0.3667], ["Sb", 0.6208, 0.8822, 0.3607], ["Sb", 0.8628, 0.6364, 0.3643], ["Ga", 0.0092, 0.258, 0.3271], ["Ga", 0.2547, 0.0082, 0.322], ["Ga", 0.9927, 0.7423, 0.3207], ["Ga", 0.2505, 0.5023, 0.3228], ["Ga", 0.498, 0.2464, 0.3232], ["Ga", 0.7523, 0.0018, 0.3226], ["Ga", 0.501, 0.7522, 0.3225], ["Ga", 0.7446, 0.4921, 0.3255], ["Sb", 0.125, 0.125, 0.2825], ["Sb", 0.375, 0.375, 0.2825], ["Sb", 0.125, 0.625, 0.2825], ["Sb", 0.375, 0.875, 0.2825], ["Sb", 0.625, 0.125, 0.2825], ["Sb", 0.875, 0.375, 0.2825], ["Sb", 0.625, 0.625, 0.2825], ["Sb", 0.875, 0.875, 0.2825], ["Ga", 0.0, 0.0, 0.2421], ["Ga", 0.25, 0.25, 0.2421], ["Ga", 0.0, 0.5, 0.2421], ["Ga", 0.25, 0.75, 0.2421], ["Ga", 0.5, 0.0, 0.2421], ["Ga", 0.75, 0.25, 0.2421], ["Ga", 0.5, 0.5, 0.2421], ["Ga", 0.75, 0.75, 0.2421], ["Sb", 0.125, 0.375, 0.2018], ["Sb", 0.375, 0.125, 0.2018], ["Sb", 0.125, 0.875, 0.2018], ["Sb", 0.375, 0.625, 0.2018], ["Sb", 0.625, 0.375, 0.2018], ["Sb", 0.875, 0.125, 0.2018], ["Sb", 0.625, 0.875, 0.2018], ["Sb", 0.875, 0.625, 0.2018], ["Ga", 0.0, 0.25, 0.1614], ["Ga", 0.25, 0.0, 0.1614], ["Ga", 0.0, 0.75, 0.1614], ["Ga", 0.25, 0.5, 0.1614], ["Ga", 0.5, 0.25, 0.1614], ["Ga", 0.75, 0.0, 0.1614], ["Ga", 0.5, 0.75, 0.1614], ["Ga", 0.75, 0.5, 0.1614], ["Sb", 0.125, 0.125, 0.1211], ["Sb", 0.375, 0.375, 0.1211], ["Sb", 0.125, 0.625, 0.1211], ["Sb", 0.375, 0.875, 0.1211], ["Sb", 0.625, 0.125, 0.1211], ["Sb", 0.875, 0.375, 0.1211], ["Sb", 0.625, 0.625, 0.1211], ["Sb", 0.875, 0.875, 0.1211], ["Ga", 0.9987, 0.9991, 0.0798], ["Ga", 0.2503, 0.2496, 0.0836], ["Ga", 0.9945, 0.5049, 0.0819], ["Ga", 0.2546, 0.7468, 0.0795], ["Ga", 0.5103, 0.9903, 0.0825], ["Ga", 0.748, 0.2519, 0.0801], ["Ga", 0.5049, 0.5006, 0.0779], ["Ga", 0.7525, 0.7475, 0.0781], ["Sb", 0.1363, 0.3889, 0.0469], ["Sb", 0.3653, 0.1054, 0.0487], ["Sb", 0.126, 0.8735, 0.0373], ["Sb", 0.3849, 0.6321, 0.0358], ["Sb", 0.626, 0.3688, 0.0346], ["Sb", 0.8805, 0.1329, 0.0395], ["Sb", 0.6379, 0.8863, 0.0368], ["Sb", 0.8654, 0.6051, 0.0345], ["Ga", 0.0203, 0.2673, 0.0069], ["Ga", 0.2861, 0.9686, 0.0002], ["Ga", 0.0366, 0.7009, 0.0077], ["Ga", 0.2219, 0.5307, 0.0031], ["Ga", 0.4839, 0.2207, 0.0075], ["Ga", 0.7142, 0.0632, 0.9994], ["Ga", 0.4914, 0.7857, 0.9977], ["Ga", 0.8027, 0.4253, 0.9917], ["O", 0.134, 0.8294, 0.5644], ["O", 0.9101, 0.1074, 0.9045], ["Si", 0.7609, 0.2397, 0.4917], ["Ba", 0.0413, 0.8217, 0.6264], ["Ba", 0.7671, 0.91, 0.6812], ["Si", 0.7199, 0.2177, 0.7772], ["O", 0.7699, 0.5999, 0.6287], ["O", 0.719, 0.1225, 0.6754], ["O", 0.9349, 0.487, 0.4494], ["O", 0.2121, 0.4868, 0.606], ["Ba", 0.509, 0.2202, 0.4903], ["Ba", 0.2312, 0.5756, 0.6698], ["O", 0.116, 0.2401, 0.478], ["Ba", 0.4708, 0.7234, 0.4641], ["O", 0.6017, 0.112, 0.4246], ["O", 0.7054, 0.1253, 0.5027], ["Si", 0.251, 0.2079, 0.779], ["O", 0.6994, 0.0985, 0.7944], ["O", 0.8417, 0.3039, 0.691], ["Si", 0.2464, 0.1829, 0.9582], ["Ba", 0.4113, 0.8066, 0.6363], ["O", 0.6795, 0.7171, 0.5795], ["N", 0.1995, 0.825, 0.674], ["Ba", 0.5886, 0.4649, 0.8445], ["Ba", 0.192, 0.9219, 0.8039], ["Ba", 0.7417, 0.4798, 0.568], ["O", 0.5857, 0.3649, 0.9095], ["O", 0.422, 0.6396, 0.6776], ["Ba", 0.3825, 0.3838, 0.9211], ["N", 0.797, 0.8954, 0.865], ["O", 0.2986, 0.2204, 0.6702], ["O", 0.8555, 0.5456, 0.5256], ["Si", 0.7894, 0.1285, 0.9193], ["O", 0.0307, 0.7133, 0.4403], ["Ba", 0.6567, 0.7581, 0.8209], ["O", 0.8439, 0.5662, 0.7455], ["Si", 0.3084, 0.3958, 0.8289], ["O", 0.3794, 0.6728, 0.7735], ["O", 0.4514, 0.0183, 0.5265], ["O", 0.7164, 0.7436, 0.7524], ["O", 0.0627, 0.4198, 0.7934], ["O", 0.2397, 0.2257, 0.9184], ["O", 0.2298, 0.7947, 0.4381], ["Ba", 0.8509, 0.4463, 0.807], ["Ba", 0.2783, 0.016, 0.7039], ["N", 0.1317, 0.637, 0.9777], ["O", 0.983, 0.8399, 0.6991], ["O", 0.7494, 0.458, 0.9478], ["O", 0.8406, 0.8875, 0.4197], ["Si", 0.9086, 0.8209, 0.8511], ["Ba", 0.1148, 0.6218, 0.8563], ["Ba", 0.2842, 0.0242, 0.4613], ["O", 0.2761, 0.7374, 0.8334], ["O", 0.3953, 0.8875, 0.9794], ["O", 0.585, 0.129, 0.9858], ["Si", 0.3629, 0.6536, 0.8146], ["Ba", 0.9278, 0.9079, 0.9353], ["O", 0.6794, 0.338, 0.5034], ["O", 0.9878, 0.2981, 0.8474], ["Si", 0.6803, 0.9492, 0.8794], ["O", 0.3176, 0.1184, 0.5752], ["O", 0.6793, 0.7297, 0.4433], ["O", 0.1895, 0.3733, 0.8476], ["N", 0.2221, 0.2138, 0.7367], ["O", 0.5323, 0.1037, 0.589], ["O", 0.8866, 0.2529, 0.5034], ["Ba", 0.415, 0.7374, 0.8967], ["Si", 0.2221, 0.1265, 0.5432], ["O", 0.8469, 0.251, 0.7826], ["Ba", 0.5023, 0.7566, 0.7221], ["O", 0.4079, 0.3649, 0.8535], ["O", 0.3688, 0.2326, 0.972], ["O", 0.9861, 0.7862, 0.8849], ["N", 0.5506, 0.8134, 0.5304], ["Si", 0.7144, 0.3761, 0.9151], ["O", 0.3442, 0.3932, 0.7133], ["O", 0.7765, 0.7619, 0.9471], ["Si", 0.7181, 0.6082, 0.7498], ["O", 0.4669, 0.6666, 0.5813], ["O", 0.5046, 0.5172, 0.4478], ["Ba", 0.0314, 0.3027, 0.9151], ["Ba", 0.9336, 0.7553, 0.7614], ["O", 0.0555, 0.528, 0.9156], ["Ba", 0.0022, 0.2604, 0.7324], ["O", 0.263, 0.0497, 0.9596], ["Ba", 0.94, 0.7298, 0.5372], ["N", 0.3212, 0.8197, 0.519], ["Si", 0.0849, 0.5297, 0.599], ["O", 0.1118, 0.8162, 0.4968], ["O", 0.1331, 0.2131, 0.8029], ["Ba", 0.2943, 0.5831, 0.5462], ["Si", 0.0877, 0.3256, 0.8223], ["O", 0.2929, 0.2025, 0.5142], ["O", 0.7735, 0.2443, 0.4473], ["O", 0.7765, 0.0547, 0.9548], ["O", 0.926, 0.349, 0.9801], ["Si", 0.1051, 0.8125, 0.4543], ["O", 0.1459, 0.8838, 0.7435], ["O", 0.7692, 0.257, 0.9251], ["Ba", 0.0195, 0.4059, 0.5256], ["Si", 0.2511, 0.3016, 0.7018], ["O", 0.5508, 0.7395, 0.9555], ["O", 0.6403, 0.6905, 0.8955], ["O", 0.4622, 0.9312, 0.4409], ["O", 0.3143, 0.325, 0.7925], ["Si", 0.2361, 0.2917, 0.4852], ["O", 0.2453, 0.6248, 0.9116], ["O", 0.623, 0.3204, 0.6785], ["O", 0.6356, 0.5697, 0.7189], ["Ba", 0.9787, 0.0627, 0.514], ["Si", 0.1122, 0.8067, 0.7086], ["Ba", 0.915, 0.5004, 0.6703], ["O", 0.572, 0.9473, 0.8549], ["Si", 0.4317, 0.8782, 0.5363], ["O", 0.1311, 0.2121, 0.9777], ["Ba", 0.8867, 0.097, 0.8327], ["O", 0.3021, 0.5271, 0.8188], ["O", 0.6864, 0.2276, 0.7355], ["O", 0.6365, 0.3026, 0.7979], ["O", 0.7716, 0.4278, 0.88], ["O", 0.2254, 0.4645, 0.958], ["O", 0.5948, 0.5917, 0.5293], ["N", 0.1908, 0.0086, 0.5235], ["N", 0.8235, 0.8322, 0.6201], ["O", 0.0017, 0.4255, 0.6008], ["O", 0.0542, 0.6145, 0.6307], ["O", 0.635, 0.7576, 0.649], ["Ba", 0.697, 0.9337, 0.4747], ["Si", 0.5674, 0.6945, 0.5546], ["Ba", 0.7179, 0.5303, 0.4734], ["Ba", 0.5102, 0.1416, 0.6563], ["O", 0.1187, 0.1905, 0.5589], ["Ba", 0.5742, 0.5371, 0.6543], ["O", 0.8734, 0.7029, 0.8331], ["Si", 0.4317, 0.0523, 0.5691], ["O", 0.9808, 0.892, 0.8225], ["Ba", 0.851, 0.6088, 0.9069], ["Ba", 0.1611, 0.2844, 0.6198], ["O", 0.0874, 0.5833, 0.56], ["Si", 0.1592, 0.5679, 0.9389], ["Ba", 0.2141, 0.5178, 0.7501], ["Si", 0.6566, 0.7662, 0.9302], ["O", 0.4712, 0.6487, 0.839], ["Si", 0.1953, 0.8713, 0.5296], ["Si", 0.7247, 0.2439, 0.6925], ["O", 0.2343, 0.4109, 0.5027], ["O", 0.6965, 0.0821, 0.8908], ["O", 0.6724, 0.5613, 0.7881], ["N", 0.1337, 0.3739, 0.6911], ["Si", 0.7331, 0.7272, 0.6208], ["N", 0.3191, 0.2623, 0.4494], ["O", 0.4607, 0.9523, 0.6846], ["O", 0.4133, 0.9217, 0.5789], ["O", 0.3178, 0.1026, 0.7935], ["Ba", 0.5162, 0.1336, 0.8233], ["Ba", 0.5362, 0.3943, 0.7393], ["O", 0.1074, 0.6794, 0.7242], ["Ba", 0.4805, 0.0424, 0.9373], ["O", 0.8388, 0.9136, 0.5237], ["Ba", 0.973, 0.2935, 0.4366], ["Ba", 0.7038, 0.9459, 0.5701], ["O", 0.6336, 0.896, 0.9176], ["O", 0.0612, 0.9349, 0.4426]]}, "definitions": "The barrier for holes is the channel's valence edge less the insulator's, and that for electrons is the insulator's conduction edge less the channel's. By our own rule, the glass's valence edge passes over one filled level for every 20 anions, which in oxides usually puts it 0.2 to 0.7 eV under the highest, and with nitrogen can put it further. Its conduction edge passes over up to as many empty levels that are spread over fewer than ten atoms.", "run_times": ["r²SCAN and HSE06 on the channel's crystal in our DFT code (8 atoms): 64 s on 16 vCPUs (AMD EPYC).", "melt, quench and vibrations of the glass with PET-MAD, 6 runs (105 atoms): 956 to 3,351 s each on 4 vCPUs (AMD EPYC, Intel Xeon).", "r²SCAN relaxation of the glass in our DFT code, 6 runs (105 atoms): 312 to 780 s each on 16 vCPUs (Intel Xeon).", "levels of the glass in our DFT code, once with HSE06 and twice with dielectric-dependent PBE0, 6 runs (105 atoms): 253 to 724 s each on 16 vCPUs (AMD EPYC, Intel Xeon).", "melt and quench of the insulator on the channel with PET-MAD, 10 runs (251 atoms): 572 to 1,779 s each on 16 vCPUs (AMD EPYC, Intel Xeon).", "r²SCAN relaxation of the stack in our DFT code, 10 runs (251 atoms): 363 to 861 s each on 16 vCPUs (AMD EPYC, Intel Xeon)."]}